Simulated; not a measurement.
{"formula": "Yb2GeS4", "space_group": "P2_1/m", "property": "spin–orbit splittings at the band edges", "method": {"name": "r²SCAN with spin–orbit coupling", "program": "dft", "known_error": "In our tests on 11 semiconductors with no atom heavier than tellurium, r²SCAN's split-off energies were typically 5% under the measured ones (in Carrier and Wei, arXiv:cond-mat/0403409), while its gaps are usually too narrow, and its spin splittings have had only one test against measurement (Sakano et al., arXiv:1205.3005)."}, "notes": ["The bands, and so the gap, were made self-consistent with spin–orbit coupling, with no atom moved.", "The remaining notes are on the crystal's structure and ground state.", "A real form can lie above another if it is made at high pressure or temperature. DFT can also misrank two forms, as r²SCAN puts rutile above anatase, and hcp Co above bcc.", "r²SCAN binds trivalent Yb too weakly, by about 0.6 eV for each Yb atom beyond its usual error, and divalent YbCl₂ by 0.4, in our tests against measurement.", "r²SCAN puts ytterbium's filled 4f states too high, so the real gap may be much wider than r²SCAN's."], "caution": "The crystal's structure or ground state is in some doubt; see the notes after the results.", "structure": {"cell": {"a": 6.497, "b": 6.621, "c": 7.613, "beta": 107.28}, "sites": [["Yb", "2e", 0.2215, 0.25, 0.0563], ["Yb", "2e", 0.2389, 0.25, 0.5584], ["Ge", "2e", 0.7528, 0.25, 0.1905], ["S", "2e", 0.5626, 0.25, 0.3871], ["S", "2e", 0.5646, 0.25, 0.897], ["S", "4f", 0.0088, 0.0023, 0.7487]], "relaxed_in": "r²SCAN", "starting_structure": "a calculated one from the Materials Project"}, "values": {"r²SCAN_gap_without_the_coupling_eV": 0.1, "r²SCAN_gap_with_the_coupling_eV": 0.0}, "ground_state": {"method": "r²SCAN", "program": "dft", "energy_above_hull_meV_per_atom": 112, "magnetic_order": "none"}, "notes_on_the_results": {"notes": ["With the coupling any gap is under 0.05 eV in this functional, so there are no band edges to tell of.", "The remaining notes are on the crystal's structure and ground state.", "Another structure of this formula, one built by analogy with a form of Ca₂GeS₄, in space group Pnma, lies 103 meV per atom below the crystal."]}, "run_times": {"this_property": ["r²SCAN+SOC single point with band energies (14 atoms, 48 k-points, with a search for the band edges over many further k-points): 8.0 min on 16 vCPUs (AMD EPYC)."]}}